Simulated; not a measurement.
{"formula": "K3SmSi2O7", "space_group": "P6_3/mcm", "property": "effective masses", "method": {"name": "r²SCAN without spin–orbit coupling or phonons, as the bare bands' conductivity masses, averaged over each edge's carriers at 300 K", "program": "Our DFT code and BoltzTraP2 26.3.1", "known_error": "We have no test with 4f electrons in the core, and in our tests against HSE06 with spin–orbit coupling, r²SCAN's mean masses were 8% off for the electrons of 12 semiconductors and 13% off for the holes of nine, which were mostly too light."}, "notes": ["A carrier's mass is the harmonic mean over directions.", "The distance to the next band is the least at one k-point, among the states within 0.1 eV of the edge.", "Real 4f levels, which are left out, can lie within the gap, and then take the place of a band edge.", "The remaining notes are on the crystal's structure and ground state.", "Sm is calculated as trivalent, with its 4f electrons held in the core, so their moment and levels are left out. Its PAW file is pslibrary's, regenerated with an added f projector that was set by agreement with VASP.", "Sm's empty 4f level may really lie below the conduction band, and narrow the gap.", "The gap in r²SCAN is usually too narrow, unless a real 4f level lies inside it."], "caution": "The crystal's structure or ground state is in some doubt; see the notes after the results.", "structure": {"cell": {"a": 9.992, "c": 14.511}, "sites": [["K", "2b", 0, 0, 0], ["K", "4c", "1/3", "2/3", 0.25], ["K", "12k", 0.3309, 0, 0.0888], ["Sm", "2a", 0, 0, 0.25], ["Sm", "4d", "1/3", "2/3", 0], ["Si", "12k", 0.3406, 0, 0.6435], ["O", "6g", 0.5969, 0, 0.25], ["O", "12k", 0.1783, 0, 0.6455], ["O", "24l", 0.1536, 0.4751, 0.5936]], "relaxed_in": "r²SCAN", "starting_structure": "a calculated one from the Materials Project"}, "values": {"electron_mass_mₑ": 0.59, "electron_masses_by_direction_mₑ": {"in the ab plane": 0.63, "along c": 0.53}, "electron_density_of_states_mass_mₑ": 0.58, "effective_density_of_conduction_states_at_300_K_per_cm3": 1.1e+19, "conduction_bottom_at": "Γ", "distance_to_the_next_conduction_band_eV": 0.5, "hole_mass_mₑ": 2.4, "hole_masses_by_direction_mₑ": {"in the ab plane": 1.7, "along c": 12}, "hole_density_of_states_mass_mₑ": 2.7, "effective_density_of_valence_states_at_300_K_per_cm3": 1.1e+20, "valence_top_at": "Γ", "distance_to_the_next_valence_band_eV": 0.0}, "ground_state": {"method": "r²SCAN", "program": "our DFT code", "energy_above_hull_meV_per_atom": 0, "magnetic_order_without_4f_moments": "none"}, "notes_on_the_results": {"notes": ["The remaining notes are on the crystal's structure and ground state.", "Learned potentials relaxed some other structures of this formula and put them higher, and DFT didn't calculate them, so one may still be lower."]}, "run_times": {"this_property": ["Our DFT code, r²SCAN single point with band energies, 6 runs (78 atoms, 18 k-points): from 21 s (bands at 10 k-points) to 7.0 min (bands at 320 k-points) on 16 vCPUs (AMD EPYC), summing to 18 min.", "BoltzTraP2, band interpolation and Boltzmann transport (78 atoms, 15 bands, 171 irreducible k-points): 6 s on 4 vCPUs (AMD EPYC).", "Together these used 4.9 vCPU-hours."]}}